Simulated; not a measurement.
{"formula": "Y3Ga2", "space_group": "I4/mcm", "property": "electric field gradients and quadrupole couplings", "method": {"name": "r²SCAN", "program": "dft", "known_error": "In our tests on 74 crystals, none a known magnet or with a U, 83 quadrupole couplings lay typically 10% from the measured ones, but small ones can be far off, and in four salts with nearly degenerate d orbitals Fe's Mössbauer splittings were mostly 1.6 to 3 times too large."}, "notes": ["The remaining notes are on the crystal's structure and ground state.", "r²SCAN can give a metal moments that are too large, or that the real one lacks, and can choose the wrong order."], "caution": "Some of these results are doubtful; see the notes after them.", "structure": {"cell": {"a": 11.67, "c": 14.821}, "sites": [["Y", "8g", 0, 0.5, 0.1465], ["Y", "8h", 0.1681, 0.6681, 0], ["Y", "32m", 0.068, 0.2023, 0.136], ["Ga", "4a", 0, 0, 0.25], ["Ga", "4c", 0, 0, 0], ["Ga", "8h", 0.3823, 0.8823, 0], ["Ga", "16l", 0.1783, 0.6783, 0.2006]], "relaxed_in": "r²SCAN", "starting_structure": "a calculated one from the Materials Project"}, "values": {"sites": null}, "ground_state": {"method": "r²SCAN", "program": "dft", "energy_above_hull_meV_per_atom": 0, "magnetic_order": "ferromagnetic", "kind_of_order_is_decided_in_this_method": false}, "notes_on_the_results": {"notes": ["The run for the nuclei lost most of the crystal's weak moments, so its values aren't those of the magnetic state.", "The gradients are for atoms at rest. Vzz is the tensor's principal value of largest size, in 10²¹ V/m², and η its asymmetry. C_Q is the size of eQVzz/h, for ⁶⁹Ga, which has spin 3/2 and Q = +171 mb (Stone, IAEA, INDC(NDS)-0833, 2021). A site's number counts its element's sites in the structure's order. None is given as a value, since a gradient at Ga didn't settle.", "At Ga1, Vzz = +7.51 along c and η = 0, so ⁶⁹Ga has C_Q = 31.0 MHz and its NQR line at 15.5 MHz.", "The gradient at Ga2 didn't settle, since its Vzz of about −0.49 changes by 0.35 on a coarser mesh of k-points.", "At Ga3, Vzz = −4.29 along c and η = 0.91, so ⁶⁹Ga has C_Q = 17.8 MHz and its NQR line at 10.0 MHz.", "At Ga4, Vzz = +4.63 along its bonds to Ga and Y and η = 0.31, so ⁶⁹Ga has C_Q = 19.1 MHz and its NQR line at 9.72 MHz.", "By Löwdin's projections, Ga1's p orbital along the axis of Vzz holds 0.77 electrons, and the two across it 0.96 each on average; Ga3's p orbital along the axis of Vzz holds 0.98 electrons, and the two across it 0.93 each on average; Ga4's p orbital along the axis of Vzz holds 0.77 electrons, and the two across it 0.95 each on average. These counts move charge from anions to cations, so they compare only between sites with like neighbours, and to about 0.03 electron. In our tests an imbalance of under 0.2 electron followed the gradient poorly.", "Vzz at other sites: Y1 −7.15 (with η = 0.82, so of unsure sign), Y2 −7.37, Y3 −5.21.", "At another element's site that isn't called unsure, a coarser mesh of k-points may change the gradient by up to a quarter, or by 0.04 × 10²¹ V/m² where it is small.", "The remaining notes are on the crystal's structure and ground state.", "Learned potentials relaxed some other structures of this formula and put them higher, and DFT didn't calculate them, so one may still be lower.", "The magnetic order is undecided, since a rougher run with opposed spins, which are slight within the atomic spheres, ended near or below parallel spins and wasn't followed up."]}, "run_times": {"this_property": ["r²SCAN single point with electric field gradients, 2 runs (40 atoms, spin-polarised): 2.4 min (75 k-points) and 3.5 min (5×5×5 k-mesh) on 16 vCPUs (AMD EPYC).", "r²SCAN single point, 2 runs (40 atoms, 5×5×5 k-mesh, spin-polarised): 3.3 to 4.7 min each on 16 vCPUs (AMD EPYC).", "Together these used 3.7 vCPU-hours."]}}